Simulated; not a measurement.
{"formula": "Ba3Al2SnSi", "space_group": "Imm2", "property": "Mössbauer parameters", "of": {"nucleus": "119Sn"}, "method": {"name": "r²SCAN", "program": "dft", "known_error": "In our tests its isomer shifts missed 27 measured ones by 0.12 mm/s on average, and its splittings were typically a quarter off, and too large for tin(II)."}, "notes": ["The parameters are for atoms at rest. Velocities are for the γ ray of 23.87 keV. The splitting has the sign of eQVzz, for the excited level's tabulated quadrupole moment Q of −132 mb (Stone, IAEA, INDC(NDS)-0833, 2021).", "The isomer shift is against CaSnO₃ or SnO₂, from the density at the nucleus by a straight line that is fitted to the measured shifts of 27 sites. How well it ranks similar crystals hasn't been tested.", "Spin–orbit coupling is left out, which can move the gradients at and beside Sn. In our tests it moved some heavy elements' by next to nothing, and Bi's in Bi₂Se₃ by over half."], "values": {"sites": {"Sn": {"isomer_shift_mm_per_s": 1.86, "quadrupole_splitting_mm_per_s": 0.33, "Vzz_1e21_V_per_m2": -3.76, "asymmetry": 0.56, "Vzz_axis": "along b"}}}, "structure": {"cell": {"a": 4.46, "b": 5.221, "c": 20.36}, "sites": [["Ba", "2a", 0, 0, 0], ["Ba", "2a", 0, 0, 0.367], ["Ba", "2b", 0, 0.5, 0.6773], ["Al", "2b", 0, 0.5, 0.1134], ["Al", "2b", 0, 0.5, 0.2396], ["Sn", "2a", 0, 0, 0.8161], ["Si", "2a", 0, 0, 0.5476]], "relaxed_in": "r²SCAN", "starting_structure": "a calculated one from the Open Quantum Materials Database"}, "ground_state": {"method": "r²SCAN", "program": "dft", "energy_above_hull_meV_per_atom": 23, "magnetic_order": "none"}, "notes_on_the_results": {"notes": ["By Löwdin's projections, Sn's valence shell holds 1.29 s and 3.10 p electrons, of which the p orbital along the axis of Vzz holds 1.10 electrons, and the two across it 1.00 each on average. These counts move charge from anions to cations, so they compare only between sites with like neighbours, and to about 0.03 electron. In our tests an imbalance of under 0.2 electron followed the gradient poorly. In a few test crystals an s electron was worth about +3.6 mm/s of shift, and a p electron −0.4."]}, "run_times": {"this_property": ["r²SCAN single point with electric field gradients, 2 runs (7 atoms): 12 s (784 k-points) and 21 s (1,728 k-points) on 16 vCPUs (AMD EPYC).", "r²SCAN single point (7 atoms, 392 k-points): 26 s on 4 vCPUs (AMD EPYC).", "Together these used 11 vCPU-minutes."]}}